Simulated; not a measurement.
{"formula": "Mg2InSn3", "space_group": "P4/mmm", "property": "electric field gradients and quadrupole couplings", "method": {"name": "r²SCAN", "program": "dft", "known_error": "In our tests on 74 crystals, 83 quadrupole couplings of various elements lay typically 10% from the measured ones, and within 25% four times in five, though small ones can be far off."}, "notes": ["The gradients are for atoms at rest. Vzz is the tensor's principal value of largest size. A coupling is the size of eQVzz/h, for the isotope's tabulated quadrupole moment Q (Stone, IAEA, INDC(NDS)-0833, 2021). A site's number counts its element's sites in the structure's order.", "Spin–orbit coupling is left out, which can move the gradients at and beside In and Sn. In our tests it moved some heavy elements' by next to nothing, and Bi's in Bi₂Se₃ by over half.", "The remaining notes are on the crystal's structure and ground state.", "r²SCAN puts grey tin, the reference for Sn, about 0.1 eV per atom too far below white tin, the metal (against the real difference in Mehl et al., arXiv:2010.07168). So a metal's formation energy can be about 0.1 eV too high for each Sn atom, as our fit to measured intermetallics also finds, with a wide scatter. That changes its energy above the hull only where elemental Sn is a competing phase."], "caution": "Some of these results are doubtful; see the notes after them.", "structure": {"cell": {"a": 3.26, "c": 14.044}, "sites": [["Mg", "2g", 0, 0, 0.3441], ["In", "1a", 0, 0, 0], ["Sn", "1d", 0.5, 0.5, 0.5], ["Sn", "2h", 0.5, 0.5, 0.1898]], "relaxed_in": "r²SCAN", "starting_structure": "a calculated one from the Alexandria database"}, "values": {"sites": {"Mg": {"Vzz_1e21_V_per_m2": 0.04}, "In": {"Vzz_1e21_V_per_m2": 3.05, "asymmetry": 0.0, "Vzz_axis": "along c", "isotope": "115In", "quadrupole_coupling_size_MHz": 56.9, "highest_NQR_line_MHz": 9.49}, "Sn1": {"Vzz_1e21_V_per_m2": -9.42, "asymmetry": 0.0}, "Sn2": {"Vzz_1e21_V_per_m2": -5.91, "asymmetry": 0.0}}}, "ground_state": {"method": "r²SCAN", "program": "dft", "energy_above_hull_meV_per_atom": 121, "magnetic_order": "none"}, "notes_on_the_results": {"notes": ["By Löwdin's projections, In's p orbital along the axis of Vzz holds 0.47 electrons, and the two across it 0.53 each on average. These counts move charge from anions to cations, so they compare only between sites with like neighbours, and to about 0.03 electron. In our tests an imbalance of under 0.2 electron followed the gradient poorly.", "At Mg, Sn1 and Sn2, a coarser mesh of k-points may change the gradient by up to a quarter, or by 0.04 × 10²¹ V/m² where it is small.", "At Mg the asymmetry comes out as 0.00, and 25Mg's coupling and highest NQR line as 0.177 and 0.053 MHz. Only Vzz is given as a value, and it shows only that the gradient is near zero, since in a metal so small a one may be mostly the k-mesh's noise."]}, "run_times": {"this_property": ["r²SCAN single point with electric field gradients (6 atoms, 2,592 k-points): 12 s on 16 vCPUs (AMD EPYC).", "r²SCAN single point with electric field gradients (6 atoms, 1,176 k-points): 18 s on 4 vCPUs (AMD EPYC).", "r²SCAN single point (6 atoms, 576 k-points): 15 s on 4 vCPUs (AMD EPYC).", "Together these used 5.4 vCPU-minutes."]}}